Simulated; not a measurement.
{"series": "Permittivity and gap: perovskite ATiO₃ with 2 K for A and 2 Nb for Ti in 8 formula units, with its cations in a quasi-random order, stress-free", "what_changes": "A", "about": "These values are gathered from the members' own records, and the series may have further members that aren't given here. A pair of members is compared in the methods that have both. The methods disagree on it if two put it in opposite orders, each by more than any stated margin, and it's otherwise too close to tell if one is within that margin. Signs are counted likewise. A percentage is null where the mean size is within the margin. Agreement between methods doesn't show that they're right.", "quantities": [{"quantity": "1000 over the mean static permittivity", "methods_and_checks": [{"for": ["Ba"], "about": "DFT in VASP at 0 K, in small ordered cells, from structures that the learned potential PET-MAD proposed. Each functional has its own relaxations. A ferroelectric cell's permittivity is that of one frozen domain. So a dopant or strain that makes it more polar can lower it here, and yet raise it at room temperature, by bringing the Curie point nearer. No such permittivity has a check against measurements. Of the checks against measurements that bear on such cells, r²SCAN+rVV10 passed 2 and missed 3, as the members' records say. It missed the check of changes with doping and alloying. A doped cell is one arrangement in one shape of cell, either of which can decide the sign of a change."}, {"for": ["Ca"], "about": "DFT in VASP at 0 K, in small ordered cells, from structures that the learned potential PET-MAD proposed. Each functional has its own relaxations. A ferroelectric cell's permittivity is that of one frozen domain. So a dopant or strain that makes it more polar can lower it here, and yet raise it at room temperature, by bringing the Curie point nearer. No such permittivity has a check against measurements. Of the checks against measurements that bear on such cells, r²SCAN+rVV10 passed 2 and missed 3, as the members' records say. It missed the check of changes with doping and alloying. A doped cell is one arrangement in one shape of cell, either of which can decide the sign of a change. Undoped CaTiO₃'s permittivity in r²SCAN+rVV10 is about 290 to 590 along its axes, against a measured 170 at room temperature (quoted by Železný and others)."}], "members": [{"member": "Ba", "note": "As the cell repeats, its added K and Nb atoms form endless rows of sites under 4 Å apart. By formal charges, its ions' shifts give a polarisation in µC/cm² of 19.8 in r²SCAN+rVV10, 19.7 in PBEsol and 16.1 in the LDA. Its own record lists a doubt.", "r²SCAN+rVV10": 9.2, "PBEsol": 9.8, "LDA": 11.6}, {"member": "Ca", "note": "As the cell repeats, its added K and Nb atoms form endless rows of sites under 4 Å apart. Its own record lists a doubt."}]}, {"quantity": "the permittivity between fields of ±1 MV/cm along the most polarisable axis", "methods_and_checks": ["DFT in VASP at 0 K, in small ordered cells, from structures that the learned potential PET-MAD proposed. Each functional has its own relaxations. Of the checks against measurements that bear on such cells, r²SCAN+rVV10 passed none and missed 1, as the members' records say. A doped cell is one arrangement in one shape of cell, either of which can decide the sign of a change."], "members": [{"member": "Ba", "note": "As the cell repeats, its added K and Nb atoms form endless rows of sites under 4 Å apart. The field switches it in the LDA. Its own record lists a doubt.", "PBEsol": 109.0, "LDA": 196.0}, {"member": "Ca", "note": "As the cell repeats, its added K and Nb atoms form endless rows of sites under 4 Å apart. Its own record lists a doubt."}]}, {"quantity": "the gap, in eV", "methods_and_checks": ["DFT in VASP at 0 K, in small ordered cells, from structures that the learned potential PET-MAD proposed. Each functional has its own relaxations, but for the hybrids and any G₀W₀, which are on the r²SCAN+rVV10 structures. Of the checks against measurements that bear on such cells, HSE06 passed 1 and missed none, as the members' records say. A doped cell is one arrangement in one shape of cell, either of which can decide the sign of a change."], "members": [{"member": "Ba", "note": "As the cell repeats, its added K and Nb atoms form endless rows of sites under 4 Å apart. Its own record lists a doubt.", "r²SCAN+rVV10": 2.42, "PBEsol": 2.03, "LDA": 1.86, "HSE06": 3.44, "dielectric-dependent hybrid": 3.51}, {"member": "Ca", "note": "As the cell repeats, its added K and Nb atoms form endless rows of sites under 4 Å apart. Its own record lists a doubt.", "r²SCAN+rVV10": 2.68, "PBEsol": 2.28, "LDA": 2.27, "HSE06": 3.8, "dielectric-dependent hybrid": 3.84}], "agreement": {"margin": 0.02, "all methods": {"on_each_member's_sign": {"agree": 2, "disagree": 0}, "on_each_pair's_order": {"agree": 1, "disagree": 0}}, "PBEsol against r²SCAN+rVV10": {"on_each_member's_sign": {"agree": 2, "disagree": 0}, "on_each_pair's_order": {"agree": 1, "disagree": 0}, "mean_difference": -0.395, "mean_absolute_difference_as_percent_of_the_mean_size": 15.5, "mean_absolute_difference_in_changes_between_members_as_percent_of_their_mean_size": 3.8}, "LDA against r²SCAN+rVV10": {"on_each_member's_sign": {"agree": 2, "disagree": 0}, "on_each_pair's_order": {"agree": 1, "disagree": 0}, "mean_difference": -0.485, "mean_absolute_difference_as_percent_of_the_mean_size": 19.0, "mean_absolute_difference_in_changes_between_members_as_percent_of_their_mean_size": 57.7}, "HSE06 against r²SCAN+rVV10": {"on_each_member's_sign": {"agree": 2, "disagree": 0}, "on_each_pair's_order": {"agree": 1, "disagree": 0}, "mean_difference": 1.07, "mean_absolute_difference_as_percent_of_the_mean_size": 42.0, "mean_absolute_difference_in_changes_between_members_as_percent_of_their_mean_size": 38.5}, "dielectric-dependent hybrid against r²SCAN+rVV10": {"on_each_member's_sign": {"agree": 2, "disagree": 0}, "on_each_pair's_order": {"agree": 1, "disagree": 0}, "mean_difference": 1.12, "mean_absolute_difference_as_percent_of_the_mean_size": 44.1, "mean_absolute_difference_in_changes_between_members_as_percent_of_their_mean_size": 26.9}}}]}